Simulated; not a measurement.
{"material": "TaIr on InP(001)", "family": "metallic compounds on III–V and II–VI semiconductors", "design": {"semiconductor": "InP", "face": "(001)", "contact": "TaIr"}, "name": "TaIr on InP(001)", "semiconductor": "InP", "semiconductor_face": "(001)", "contact": "TaIr", "contact_structure": "relaxed from COD 1523600", "contact_space_group": "Pmma", "spin": "none, so any magnetic order is left out", "terminating_element": null, "segregated_element": null, "method": "Periodic cells of alternating semiconductor and contact, each with two interfaces and its own orientation of the contact, which takes the strain. The learned potential PET-MAD chose each cell's endings and arrangement. Our DFT code then relaxed all but the semiconductor's middle in r²SCAN (PAW, 480 eV). A barrier joins r²SCAN's Fermi level to the bulk's HSE06 band edges through the electrostatic potential in that middle, with spin–orbit coupling in the valence edge. It and the interface energy are means of the cell's two interfaces. The interface energy is against the bulk semiconductor and the strained contact, whose strain energy is the learned potential's, at the chemical potentials given, which are in the middle of any range that is left free, and against the pure element for any added atoms. That with no reservoir has each cell at the potentials that favour it least, of those that the two crystals allow. A relaxation has settled once its forces are under 0.12 eV/Å and the next step promises under 0.03 eV, or once they are under 0.35 eV/Å and two steps have gained under 0.03 eV.", "check_against_measurements": {"summary": "This method failed its comparison with measurements on such contacts. Against 47 published barriers of cleanly laid contacts on III–V crystals, nearly all pure metals and two on an antimony-covered face, it was 0.30 eV off (root mean square), and 0.19 eV too low on average. The difference between two contacts on one crystal was 0.22 eV off, which is worse than the 0.17 eV of predicting none, though the difference between two semiconductors under one metal did beat that. These compounds, the ordered alloys and interface energies are unchecked. So these values are this method's, and aren't known to be a real contact's.", "properties": {}}, "notes": ["every interface is clean and at 0 K; the search lets the outer 3 to 4 Å of each crystal mix, which for a reactive metal can take up most or all of the contact, as that may be only 11 Å thick", "the search is short and can miss the lowest arrangement, and the barriers have no image lowering or band bending", "the k-mesh is shifted to leave out the zone's centre, so states at a band's very edge aren't sampled; a negative barrier means that the Fermi level lies in the band, and its size is rough", "VASP supplied the band edges' small steps from the k-mesh to the true extrema, and the spin–orbit shift"], "caution": "Some of these results are doubtful; see the notes after them.", "electron_barrier_eV": 0.25, "hole_barrier_eV": 1.09, "hse06_band_gap_eV": 1.34, "interface_energy_J_per_m2": 0.9, "interface_energy_with_no_reservoir_J_per_m2": 1.13, "values_are": "means over the cells", "cells_without_a_result": 0, "barrier_standard_error_eV": 0.09, "barrier_standard_error_is": "from these cells' scatter", "chemical_potentials_against_the_elements_eV": {"In": -0.38, "P": -0.38, "Ta": -0.64, "Ir": -0.64}, "cells": [{"contact_face": "(100)", "contact_strains_percent": [3.1, 1.9], "area_angstrom2": 87.1, "formula": "In40Ir36P45Ta36", "electron_barrier_eV": 0.09, "hole_barrier_eV": 1.25, "interface_energy_J_per_m2": 0.75, "k_mesh": [6, 2, 1], "largest_force_eV_per_angstrom": 0.064, "relaxation_settled": true, "thickest_mixed_layer_angstrom": 0.0, "contact_atoms": 72, "contact_atoms_over_3.6_angstrom_from_the_semiconductors": 48, "structure_from_the_learned_potential": {"lattice_angstrom": [[4.174, 4.174, 0.0], [-12.523, 8.349, 0.0], [-0.487, 0.502, 38.694]], "species": ["Ir", "Ta", "Ta", "Ta", "Ta", "Ta", "Ta", "Ir", "Ir", "Ir", "Ir", "Ir", "Ir", "Ir", "Ir", "Ir", "Ir", "Ir", "Ta", "Ta", "Ta", "Ta", "Ta", "Ta", "P", "P", "P", "P", "P", "In", "In", "In", "In", "In", "P", "P", "P", "P", "P", "In", "In", "In", "In", "In", "P", "P", "P", "P", "P", "In", "In", "In", "In", "In", "P", "P", "P", "P", "P", "In", "In", "In", "In", "In", "P", "P", "P", "P", "P", "In", "In", "In", "In", "In", "P", "P", "P", "P", "P", "In", "In", "In", "In", "In", "P", "P", "P", "P", "P", "In", "In", "In", "In", "In", "P", "P", "P", "P", "P", "In", "In", "In", "In", "In", "P", "P", "P", "P", "P", "Ta", "Ta", "Ta", "Ta", "Ta", "Ta", "Ir", "Ir", "Ir", "Ir", "Ir", "Ir", "Ir", "Ir", "Ir", "Ir", "Ir", "Ta", "Ta", "Ta", "Ta", "Ta", "Ta", "Ir", "Ta", "Ta", "Ta", "Ta", "Ta", "Ta", "Ir", "Ir", "Ir", "Ir", "Ir", "Ir", "Ir", "Ir", "Ir", "Ir", "Ir", "Ir", "Ta", "Ta", "Ta", "Ta", "Ta", "Ta"], "cartesian_positions_angstrom": [[-10.277, 8.092, -15.885], [-5.378, 9.5, -16.084], [1.53, 2.566, -16.05], [3.623, 4.644, -16.052], [-7.458, 7.405, -16.088], [-4.015, 3.943, -16.054], [-1.93, 6.043, -16.042], [-8.149, 10.171, -15.819], [-2.567, 8.787, -15.813], [0.898, 5.317, -15.794], [-1.246, 3.242, -15.794], [-4.688, 6.69, -15.81], [-6.431, 8.48, -13.914], [-0.989, 7.228, -13.849], [-8.642, 6.556, -13.886], [-2.879, 4.876, -13.849], [0.672, 1.315, -13.853], [2.478, 3.718, -13.845], [-9.181, 9.133, -13.653], [-7.104, 11.189, -13.51], [-0.186, 4.29, -13.512], [-3.714, 7.814, -13.54], [-2.261, 2.192, -13.456], [-5.819, 5.741, -13.473], [-9.011, 10.963, -11.984], [-0.134, 6.162, -11.885], [-7.909, 5.499, -11.9], [-0.12, 2.398, -11.897], [-3.831, 5.958, -11.905], [-6.21, 10.418, -10.811], [-2.173, 2.061, -10.312], [-6.02, 6.236, -10.342], [1.836, 2.067, -10.159], [-2.011, 6.234, -10.126], [-6.247, 8.421, -9.057], [-10.441, 8.21, -8.962], [2.038, 4.206, -8.79], [-6.226, 4.205, -8.794], [-2.079, 4.097, -8.772], [0.039, -0.051, -7.4], [-4.235, 8.404, -7.428], [-8.332, 8.348, -7.488], [-0.005, 4.155, -7.281], [-4.169, 4.185, -7.297], [0.008, 2.03, -5.906], [-8.348, 6.295, -5.946], [-8.345, 10.394, -5.941], [-0.004, 6.261, -5.875], [-4.178, 6.316, -5.926], [-6.262, 10.436, -4.428], [-2.087, 6.262, -4.428], [-6.262, 6.262, -4.428], [2.087, 2.087, -4.428], [-2.087, 2.087, -4.428], [-10.436, 8.349, -2.952], [-6.262, 4.174, -2.952], [-6.262, 8.349, -2.952], [2.087, 4.174, -2.952], [-2.087, 4.174, -2.952], [-4.174, 8.349, -1.476], [0.0, 4.174, -1.476], [-4.174, 4.174, -1.476], [-8.349, 8.349, -1.476], [0.0, 0.0, -1.476], [-8.349, 6.262, 0.0], [0.0, 6.262, 0.0], [-4.174, 6.262, 0.0], [-8.349, 10.436, 0.0], [0.0, 2.087, 0.0], [-2.087, 6.262, 1.476], [2.087, 2.087, 1.476], [-2.087, 2.087, 1.476], [-6.262, 6.262, 1.476], [-6.262, 10.436, 1.476], [-6.262, 4.174, 2.952], [2.087, 4.174, 2.952], [-2.087, 4.174, 2.952], [-6.262, 8.349, 2.952], [-10.436, 8.349, 2.952], [0.0, 4.174, 4.428], [-8.349, 8.349, 4.428], [0.0, 0.0, 4.428], [-4.174, 4.174, 4.428], [-4.174, 8.349, 4.428], [0.057, 6.257, 5.925], [-8.39, 10.439, 5.942], [0.035, 2.087, 5.946], [-4.171, 6.256, 5.876], [-8.403, 6.268, 5.907], [2.087, 2.107, 7.488], [-6.279, 6.257, 7.281], [-6.312, 10.476, 7.398], [-2.032, 2.035, 7.426], [-2.074, 6.268, 7.296], [-2.157, 8.356, 8.77], [-2.049, 4.212, 8.797], [-6.228, 8.299, 8.789], [-10.57, 8.344, 8.96], [2.166, 4.195, 9.052], [-4.196, 4.257, 10.127], [-8.365, 8.101, 10.165], [-0.016, 4.42, 10.34], [-4.194, 8.264, 10.308], [-0.019, 0.058, 10.809], [-0.294, 6.606, 11.9], [-8.029, 6.136, 11.893], [-0.748, 2.526, 11.9], [-4.266, 6.131, 11.887], [-7.808, 9.778, 11.985], [-0.506, 4.616, 13.471], [-4.055, 8.176, 13.454], [-2.612, 2.547, 13.532], [-6.137, 6.074, 13.51], [-7.584, 11.683, 13.506], [-9.637, 9.602, 13.653], [-6.702, 8.735, 13.847], [-9.105, 6.93, 13.851], [-1.367, 7.55, 13.849], [0.306, 1.793, 13.891], [-3.194, 5.265, 13.853], [2.237, 3.998, 13.919], [0.46, 5.727, 15.809], [-7.161, 4.99, 15.794], [-8.585, 10.614, 15.822], [-5.088, 7.138, 15.796], [-1.618, 3.672, 15.813], [-4.367, 4.316, 16.044], [-2.289, 6.406, 16.055], [1.17, 2.964, 16.093], [-5.764, 9.871, 16.051], [-7.844, 7.775, 16.05], [-0.91, 0.867, 16.087], [-10.667, 8.489, 15.882], [-3.553, 7.656, 18.229], [-7.019, 11.133, 18.237], [-2.17, 2.108, 18.237], [-5.632, 5.572, 18.217], [-9.108, 9.051, 18.229], [-0.088, 4.195, 18.25], [-6.286, 8.316, 18.212], [2.754, 3.458, 18.224], [-0.727, 6.932, 18.207], [-8.364, 6.217, 18.191], [0.666, 1.37, 18.234], [-2.818, 4.849, 18.224], [-3.972, 6.008, 20.49], [-7.447, 9.49, 20.473], [1.586, 4.622, 20.484], [-6.055, 3.915, 20.472], [-9.535, 7.401, 20.464], [-0.514, 2.545, 20.505], [-4.627, 8.742, 20.461], [0.225, -0.282, 20.459], [-3.253, 3.184, 20.468], [-6.715, 6.65, 20.449], [2.317, 1.804, 20.467], [-1.163, 5.281, 20.482]]}, "structure_relaxed_in_r2scan": {"lattice_angstrom": [[4.174, 4.174, 0.0], [-12.523, 8.349, 0.0], [-0.518, 0.519, 38.46]], "species": ["Ir", "Ta", "Ta", "Ta", "Ta", "Ta", "Ta", "Ir", "Ir", "Ir", "Ir", "Ir", "Ir", "Ir", "Ir", "Ir", "Ir", "Ir", "Ta", "Ta", "Ta", "Ta", "Ta", "Ta", "P", "P", "P", "P", "P", "In", "In", "In", "In", "In", "P", "P", "P", "P", "P", "In", "In", "In", "In", "In", "P", "P", "P", "P", "P", "In", "In", "In", "In", "In", "P", "P", "P", "P", "P", "In", "In", "In", "In", "In", "P", "P", "P", "P", "P", "In", "In", "In", "In", "In", "P", "P", "P", "P", "P", "In", "In", "In", "In", "In", "P", "P", "P", "P", "P", "In", "In", "In", "In", "In", "P", "P", "P", "P", "P", "In", "In", "In", "In", "In", "P", "P", "P", "P", "P", "Ta", "Ta", "Ta", "Ta", "Ta", "Ta", "Ir", "Ir", "Ir", "Ir", "Ir", "Ir", "Ir", "Ir", "Ir", "Ir", "Ir", "Ta", "Ta", "Ta", "Ta", "Ta", "Ta", "Ir", "Ta", "Ta", "Ta", "Ta", "Ta", "Ta", "Ir", "Ir", "Ir", "Ir", "Ir", "Ir", "Ir", "Ir", "Ir", "Ir", "Ir", "Ir", "Ta", "Ta", "Ta", "Ta", "Ta", "Ta"], "cartesian_positions_angstrom": [[-10.289, 8.15, -15.831], [-5.383, 9.55, -15.977], [1.478, 2.618, -15.971], [3.603, 4.675, -15.973], [-7.471, 7.455, -15.988], [-4.042, 3.99, -15.971], [-1.958, 6.096, -15.932], [-8.174, 10.26, -15.74], [-2.61, 8.876, -15.76], [0.856, 5.389, -15.768], [-1.266, 3.282, -15.761], [-4.704, 6.742, -15.764], [-6.472, 8.549, -13.856], [-1.061, 7.323, -13.79], [-8.708, 6.666, -13.811], [-2.879, 4.884, -13.796], [0.691, 1.321, -13.808], [2.415, 3.788, -13.824], [-9.223, 9.219, -13.623], [-7.118, 11.227, -13.433], [-0.216, 4.335, -13.468], [-3.731, 7.873, -13.491], [-2.277, 2.247, -13.415], [-5.816, 5.795, -13.419], [-9.053, 11.107, -11.975], [-0.172, 6.214, -11.884], [-7.925, 5.565, -11.895], [-0.118, 2.443, -11.899], [-3.793, 6.002, -11.895], [-6.209, 10.365, -10.81], [-2.177, 2.056, -10.328], [-6.007, 6.229, -10.338], [1.803, 2.038, -10.182], [-1.999, 6.24, -10.094], [-6.232, 8.401, -9.025], [-10.438, 8.191, -8.968], [2.039, 4.182, -8.8], [-6.228, 4.209, -8.773], [-2.074, 4.091, -8.763], [0.042, -0.059, -7.414], [-4.226, 8.397, -7.411], [-8.34, 8.337, -7.495], [0.004, 4.145, -7.289], [-4.162, 4.176, -7.297], [0.008, 2.023, -5.897], [-8.349, 6.294, -5.927], [-8.346, 10.389, -5.932], [-0.004, 6.251, -5.865], [-4.175, 6.305, -5.906], [-6.262, 10.436, -4.428], [-2.087, 6.262, -4.428], [-6.262, 6.262, -4.428], [2.087, 2.087, -4.428], [-2.087, 2.087, -4.428], [-10.436, 8.349, -2.952], [-6.262, 4.174, -2.952], [-6.262, 8.349, -2.952], [2.087, 4.174, -2.952], [-2.087, 4.174, -2.952], [-4.174, 8.349, -1.476], [0.0, 4.174, -1.476], [-4.174, 4.174, -1.476], [-8.349, 8.349, -1.476], [0.0, 0.0, -1.476], [-8.349, 6.262, 0.0], [0.0, 6.262, 0.0], [-4.174, 6.262, 0.0], [-8.349, 10.436, 0.0], [0.0, 2.087, 0.0], [-2.087, 6.262, 1.476], [2.087, 2.087, 1.476], [-2.087, 2.087, 1.476], [-6.262, 6.262, 1.476], [-6.262, 10.436, 1.476], [-6.262, 4.174, 2.952], [2.087, 4.174, 2.952], [-2.087, 4.174, 2.952], [-6.262, 8.349, 2.952], [-10.436, 8.349, 2.952], [0.0, 4.174, 4.428], [-8.349, 8.349, 4.428], [0.0, 0.0, 4.428], [-4.174, 4.174, 4.428], [-4.174, 8.349, 4.428], [0.044, 6.261, 5.908], [-8.394, 10.44, 5.935], [0.035, 2.086, 5.929], [-4.184, 6.258, 5.868], [-8.412, 6.269, 5.899], [2.078, 2.092, 7.501], [-6.29, 6.265, 7.294], [-6.318, 10.479, 7.419], [-2.038, 2.034, 7.413], [-2.085, 6.274, 7.3], [-2.173, 8.36, 8.769], [-2.056, 4.206, 8.776], [-6.256, 8.3, 8.806], [-10.594, 8.344, 8.978], [2.137, 4.204, 9.028], [-4.2, 4.261, 10.098], [-8.398, 8.065, 10.194], [-0.037, 4.431, 10.338], [-4.21, 8.261, 10.336], [-0.076, 0.049, 10.821], [-0.243, 6.641, 11.902], [-7.984, 6.141, 11.908], [-0.68, 2.512, 11.906], [-4.205, 6.085, 11.891], [-7.655, 9.727, 11.985], [-0.454, 4.618, 13.43], [-4.003, 8.15, 13.427], [-2.549, 2.526, 13.5], [-6.089, 6.035, 13.472], [-7.551, 11.663, 13.445], [-9.546, 9.546, 13.632], [-6.634, 8.667, 13.835], [-9.106, 6.944, 13.82], [-1.363, 7.551, 13.806], [0.426, 1.723, 13.816], [-3.1, 5.197, 13.8], [2.305, 3.96, 13.864], [0.494, 5.727, 15.772], [-7.141, 4.99, 15.77], [-8.511, 10.605, 15.751], [-5.036, 7.11, 15.776], [-1.549, 3.647, 15.769], [-4.332, 4.3, 15.941], [-2.259, 6.386, 15.983], [1.21, 2.958, 15.994], [-5.753, 9.857, 15.986], [-7.804, 7.726, 15.982], [-0.875, 0.878, 15.986], [-10.621, 8.49, 15.843], [-3.557, 7.682, 18.133], [-7.02, 11.159, 18.137], [-2.162, 2.127, 18.118], [-5.624, 5.593, 18.115], [-9.1, 9.08, 18.117], [-0.078, 4.223, 18.133], [-6.305, 8.351, 18.125], [2.754, 3.488, 18.09], [-0.735, 6.963, 18.107], [-8.364, 6.232, 18.114], [0.674, 1.396, 18.128], [-2.819, 4.868, 18.122], [-3.985, 6.031, 20.365], [-7.462, 9.523, 20.38], [1.581, 4.638, 20.347], [-6.079, 3.95, 20.351], [-9.553, 7.442, 20.344], [-0.541, 2.579, 20.358], [-4.646, 8.78, 20.352], [0.209, -0.251, 20.334], [-3.263, 3.21, 20.338], [-6.722, 6.689, 20.336], [2.308, 1.839, 20.35], [-1.179, 5.319, 20.356]]}}, {"contact_face": "(100)", "contact_strains_percent": [1.5, -6.8], "area_angstrom2": 104.6, "formula": "In48Ir48P55Ta46", "electron_barrier_eV": 0.25, "hole_barrier_eV": 1.09, "interface_energy_J_per_m2": 0.88, "rough_electron_barriers_at_the_semiconductors_upper_and_lower_faces_from_the_field_in_its_middle_eV": [0.17, 0.33], "k_mesh": [4, 2, 1], "largest_force_eV_per_angstrom": 0.159, "relaxation_settled": false, "thickest_mixed_layer_angstrom": 1.5, "contact_atoms": 94, "contact_atoms_over_3.6_angstrom_from_the_semiconductors": 59, "structure_from_the_learned_potential": {"lattice_angstrom": [[4.174, 8.349, 0.0], [-8.349, 8.349, 0.0], [-1.614, 4.235, 39.652]], "species": ["Ta", "Ta", "Ta", "Ta", "Ta", "Ir", "Ta", "Ta", "Ta", "Ir", "Ir", "Ir", "Ir", "Ir", "Ir", "Ir", "Ir", "Ir", "Ir", "Ir", "Ir", "Ir", "Ir", "P", "Ta", "Ta", "Ta", "Ta", "Ta", "Ta", "P", "Ir", "P", "P", "P", "P", "P", "In", "In", "In", "In", "In", "In", "P", "P", "P", "P", "P", "P", "In", "In", "In", "In", "In", "In", "P", "P", "P", "P", "P", "P", "In", "In", "In", "In", "In", "In", "P", "P", "P", "P", "P", "P", "In", "In", "In", "In", "In", "In", "P", "P", "P", "P", "P", "P", "In", "In", "In", "In", "In", "In", "P", "P", "P", "P", "P", "P", "In", "In", "In", "In", "In", "In", "P", "P", "P", "P", "P", "P", "In", "In", "In", "In", "In", "In", "P", "P", "P", "P", "P", "P", "In", "In", "In", "In", "In", "In", "P", "P", "P", "P", "P", "P", "Ta", "Ta", "Ta", "Ta", "Ta", "Ta", "Ta", "Ta", "Ir", "Ir", "Ir", "Ir", "Ir", "Ir", "Ir", "Ir", "Ir", "Ir", "Ir", "Ir", "Ir", "Ir", "Ir", "Ir", "Ta", "Ta", "Ta", "Ta", "Ta", "Ta", "Ta", "Ta", "Ta", "Ta", "Ta", "Ta", "Ta", "Ta", "Ta", "Ta", "Ir", "Ir", "Ir", "Ir", "Ir", "Ir", "Ir", "Ir", "Ir", "Ir", "Ir", "Ir", "Ir", "Ir", "Ir", "Ir", "Ta", "Ta", "Ta", "Ta", "Ta", "Ta", "Ta", "Ta"], "cartesian_positions_angstrom": [[-6.794, 8.598, -16.363], [-2.112, 11.665, -16.212], [-4.227, 7.509, -16.242], [-1.616, 6.397, -16.207], [-4.749, 12.72, -16.209], [-1.282, 3.756, -15.615], [0.476, 10.6, -16.105], [-1.098, 1.211, -16.257], [1.005, 5.448, -16.178], [1.298, 2.849, -15.702], [-4.854, 15.305, -15.637], [0.862, 7.962, -15.51], [-3.914, 4.84, -15.464], [-4.4, 10.103, -15.54], [-2.283, 14.302, -15.558], [-1.79, 9.01, -15.496], [0.257, 0.797, -13.963], [-3.345, 12.12, -13.924], [-3.039, 6.934, -13.823], [-5.48, 8.232, -13.822], [-0.682, 11.084, -13.707], [1.851, 9.817, -13.593], [0.478, 4.616, -13.624], [-3.303, 15.33, -13.641], [-2.249, 4.54, -13.357], [2.406, 7.231, -13.31], [-0.595, 7.637, -13.377], [-5.936, 10.902, -13.389], [-5.319, 5.429, -13.149], [-3.085, 9.578, -13.12], [-0.332, 2.602, -12.628], [-4.048, 13.879, -12.111], [0.567, 6.079, -11.861], [-0.76, 9.585, -11.937], [-4.283, 7.538, -11.902], [0.135, 12.245, -11.771], [-4.151, 11.548, -11.725], [-1.973, 6.299, -10.609], [-6.466, 10.561, -10.456], [1.889, 10.418, -10.666], [-2.314, 14.609, -10.278], [2.596, 6.222, -10.181], [-2.324, 10.414, -10.049], [2.084, 8.429, -8.967], [-6.306, 8.434, -8.929], [-2.007, 4.161, -9.013], [2.084, 4.156, -8.756], [-2.133, 8.214, -8.808], [-2.037, 12.549, -8.73], [-0.036, 0.075, -7.41], [-0.034, 4.2, -7.387], [0.02, 8.346, -7.415], [0.135, 12.503, -7.422], [-4.248, 8.291, -7.378], [-4.168, 12.5, -7.299], [-0.007, 2.118, -5.897], [0.0, 6.279, -5.91], [0.018, 10.429, -5.926], [-4.176, 6.217, -5.909], [-4.172, 10.381, -5.895], [-4.18, 14.657, -5.926], [-6.262, 6.262, -4.428], [-6.262, 10.436, -4.428], [2.087, 6.262, -4.428], [-2.087, 2.087, -4.428], [-2.087, 6.262, -4.428], [-2.087, 10.436, -4.428], [-6.262, 8.349, -2.952], [2.087, 4.174, -2.952], [2.087, 8.349, -2.952], [-2.087, 4.174, -2.952], [-2.087, 8.349, -2.952], [-2.087, 12.524, -2.952], [0.0, 12.524, -1.476], [-4.174, 8.349, -1.476], [-4.174, 12.524, -1.476], [0.0, 0.0, -1.476], [0.0, 4.174, -1.476], [0.0, 8.349, -1.476], [-4.174, 6.262, 0.0], [-4.174, 10.436, 0.0], [-4.174, 14.611, 0.0], [0.0, 2.087, 0.0], [0.0, 6.262, 0.0], [0.0, 10.436, 0.0], [-2.087, 2.087, 1.476], [-2.087, 6.262, 1.476], [-2.087, 10.436, 1.476], [-2.087, 14.611, 1.476], [-6.262, 10.436, 1.476], [2.087, 6.262, 1.476], [-2.087, 4.174, 2.952], [-2.087, 8.349, 2.952], [-2.087, 12.524, 2.952], [-6.262, 8.349, 2.952], [2.087, 4.174, 2.952], [2.087, 8.349, 2.952], [0.0, 0.0, 4.428], [0.0, 4.174, 4.428], [0.0, 8.349, 4.428], [-4.174, 4.174, 4.428], [-4.174, 8.349, 4.428], [-4.174, 12.524, 4.428], [-0.036, 2.1, 5.906], [0.033, 6.248, 5.908], [0.025, 10.437, 5.914], [-4.112, 6.261, 5.926], [-4.233, 10.434, 5.925], [-4.203, 14.608, 5.912], [-2.079, 14.642, 7.301], [-6.34, 10.494, 7.403], [2.077, 6.226, 7.426], [-2.08, 2.128, 7.425], [-2.009, 6.208, 7.411], [-2.098, 10.402, 7.309], [-2.1, 12.524, 8.696], [-6.322, 8.366, 8.806], [-1.994, 8.331, 8.823], [2.098, 8.352, 8.875], [-2.005, 4.171, 9.007], [1.992, 4.176, 8.999], [-4.161, 8.341, 10.168], [-4.255, 4.258, 10.236], [-4.118, 12.444, 10.245], [-4.187, 16.536, 10.346], [0.05, 8.517, 10.368], [-0.005, 4.177, 10.714], [-4.785, 6.365, 11.559], [-3.645, 10.329, 11.581], [-0.118, 10.682, 11.933], [-4.139, 14.382, 11.927], [-0.295, 6.728, 12.23], [0.302, 1.592, 12.236], [-6.488, 6.722, 13.49], [-1.936, 9.964, 13.492], [3.388, 7.841, 13.526], [0.731, 8.862, 13.512], [1.234, 3.631, 13.486], [-1.283, 4.712, 13.498], [-3.881, 5.762, 13.709], [-4.532, 10.957, 13.734], [-1.081, 2.079, 14.087], [1.05, 6.275, 14.109], [0.572, 11.556, 14.087], [-4.78, 13.498, 14.112], [-1.604, 7.364, 14.092], [-6.782, 9.342, 14.135], [-2.104, 12.529, 14.255], [-4.202, 8.354, 14.27], [-0.024, 4.156, 15.784], [-3.681, 15.629, 15.849], [-0.543, 9.406, 15.844], [2.068, 8.36, 15.856], [-2.568, 5.231, 15.94], [-5.824, 11.487, 15.986], [-5.255, 6.273, 15.976], [-3.14, 10.446, 15.971], [-0.2, 6.765, 16.468], [0.29, 1.523, 16.494], [-3.354, 13.036, 16.548], [-0.717, 11.986, 16.511], [-2.3, 2.592, 16.537], [2.408, 5.746, 16.565], [-2.826, 7.825, 16.564], [-5.428, 8.868, 16.599], [-4.706, 6.115, 18.512], [-2.591, 10.309, 18.523], [-5.202, 11.35, 18.511], [-7.304, 7.163, 18.476], [0.534, 4.012, 18.404], [2.621, 8.217, 18.444], [-2.075, 5.083, 18.464], [0.002, 9.238, 18.434], [-0.169, 11.834, 19.085], [-2.245, 7.679, 19.098], [-4.852, 8.719, 19.143], [-2.77, 12.896, 19.138], [-7.457, 9.755, 19.076], [-5.356, 13.946, 19.116], [-1.708, 2.453, 19.066], [0.38, 6.614, 19.026], [-3.338, 5.61, 20.888], [-1.241, 9.797, 20.918], [-3.868, 10.839, 20.954], [-5.939, 6.669, 20.969], [-6.482, 11.897, 20.882], [-8.54, 7.715, 20.888], [-0.73, 4.572, 20.821], [1.384, 8.746, 20.864], [-1.4, 12.387, 21.564], [-3.505, 8.187, 21.541], [-6.095, 9.262, 21.576], [-3.988, 13.426, 21.586], [-0.344, 1.936, 21.507], [1.77, 6.149, 21.526], [-2.973, 2.975, 21.467], [-0.861, 7.175, 21.422]]}, "structure_relaxed_in_r2scan": {"lattice_angstrom": [[4.174, 8.349, 0.0], [-8.349, 8.349, 0.0], [-0.896, 4.245, 39.508]], "species": ["Ta", "Ta", "Ta", "Ta", "Ta", "Ir", "Ta", "Ta", "Ta", "Ir", "Ir", "Ir", "Ir", "Ir", "Ir", "Ir", "Ir", "Ir", "Ir", "Ir", "Ir", "Ir", "Ir", "P", "Ta", "Ta", "Ta", "Ta", "Ta", "Ta", "P", "Ir", "P", "P", "P", "P", "P", "In", "In", "In", "In", "In", "In", "P", "P", "P", "P", "P", "P", "In", "In", "In", "In", "In", "In", "P", "P", "P", "P", "P", "P", "In", "In", "In", "In", "In", "In", "P", "P", "P", "P", "P", "P", "In", "In", "In", "In", "In", "In", "P", "P", "P", "P", "P", "P", "In", "In", "In", "In", "In", "In", "P", "P", "P", "P", "P", "P", "In", "In", "In", "In", "In", "In", "P", "P", "P", "P", "P", "P", "In", "In", "In", "In", "In", "In", "P", "P", "P", "P", "P", "P", "In", "In", "In", "In", "In", "In", "P", "P", "P", "P", "P", "P", "Ta", "Ta", "Ta", "Ta", "Ta", "Ta", "Ta", "Ta", "Ir", "Ir", "Ir", "Ir", "Ir", "Ir", "Ir", "Ir", "Ir", "Ir", "Ir", "Ir", "Ir", "Ir", "Ir", "Ir", "Ta", "Ta", "Ta", "Ta", "Ta", "Ta", "Ta", "Ta", "Ta", "Ta", "Ta", "Ta", "Ta", "Ta", "Ta", "Ta", "Ir", "Ir", "Ir", "Ir", "Ir", "Ir", "Ir", "Ir", "Ir", "Ir", "Ir", "Ir", "Ir", "Ir", "Ir", "Ir", "Ta", "Ta", "Ta", "Ta", "Ta", "Ta", "Ta", "Ta"], "cartesian_positions_angstrom": [[-6.708, 8.419, -16.311], [-2.124, 11.467, -16.215], [-4.186, 7.294, -16.201], [-1.656, 6.215, -16.203], [-4.721, 12.538, -16.151], [-1.22, 3.58, -15.62], [0.397, 10.403, -16.15], [-1.122, 1.039, -16.181], [0.979, 5.257, -16.09], [1.348, 2.648, -15.698], [-4.81, 15.166, -15.725], [0.878, 7.776, -15.587], [-3.865, 4.627, -15.441], [-4.369, 9.912, -15.563], [-2.268, 14.068, -15.535], [-1.778, 8.763, -15.47], [0.267, 0.549, -13.933], [-3.348, 11.909, -13.879], [-2.98, 6.687, -13.722], [-5.439, 8.028, -13.823], [-0.662, 10.879, -13.693], [1.852, 9.584, -13.734], [0.542, 4.356, -13.579], [-3.252, 15.11, -13.689], [-2.229, 4.207, -13.368], [2.42, 6.916, -13.423], [-0.502, 7.54, -13.396], [-5.955, 10.749, -13.359], [-5.24, 5.195, -13.124], [-3.076, 9.382, -13.144], [-0.41, 2.331, -12.58], [-4.035, 13.695, -12.144], [0.551, 5.908, -11.882], [-0.809, 9.406, -11.878], [-4.326, 7.361, -11.867], [0.175, 11.953, -11.734], [-4.179, 11.374, -11.677], [-1.907, 6.405, -10.692], [-6.56, 10.494, -10.446], [2.2, 10.532, -10.445], [-2.349, 14.564, -10.303], [2.577, 6.18, -10.26], [-2.338, 10.381, -10.039], [2.069, 8.384, -8.978], [-6.34, 8.376, -8.925], [-1.99, 4.323, -8.976], [2.108, 4.131, -8.783], [-2.153, 8.199, -8.791], [-2.037, 12.53, -8.738], [-0.058, 0.06, -7.401], [0.01, 4.248, -7.373], [0.007, 8.362, -7.417], [0.127, 12.53, -7.41], [-4.274, 8.28, -7.381], [-4.16, 12.489, -7.302], [-0.012, 2.131, -5.908], [0.006, 6.308, -5.89], [0.022, 10.442, -5.925], [-4.18, 6.228, -5.888], [-4.176, 10.374, -5.892], [-4.186, 14.646, -5.915], [-6.262, 6.262, -4.428], [-6.262, 10.436, -4.428], [2.087, 6.262, -4.428], [-2.087, 2.087, -4.428], [-2.087, 6.262, -4.428], [-2.087, 10.436, -4.428], [-6.262, 8.349, -2.952], [2.087, 4.174, -2.952], [2.087, 8.349, -2.952], [-2.087, 4.174, -2.952], [-2.087, 8.349, -2.952], [-2.087, 12.524, -2.952], [0.0, 12.524, -1.476], [-4.174, 8.349, -1.476], [-4.174, 12.524, -1.476], [0.0, 0.0, -1.476], [0.0, 4.174, -1.476], [0.0, 8.349, -1.476], [-4.174, 6.262, 0.0], [-4.174, 10.436, 0.0], [-4.174, 14.611, 0.0], [0.0, 2.087, 0.0], [0.0, 6.262, 0.0], [0.0, 10.436, 0.0], [-2.087, 2.087, 1.476], [-2.087, 6.262, 1.476], [-2.087, 10.436, 1.476], [-2.087, 14.611, 1.476], [-6.262, 10.436, 1.476], [2.087, 6.262, 1.476], [-2.087, 4.174, 2.952], [-2.087, 8.349, 2.952], [-2.087, 12.524, 2.952], [-6.262, 8.349, 2.952], [2.087, 4.174, 2.952], [2.087, 8.349, 2.952], [0.0, 0.0, 4.428], [0.0, 4.174, 4.428], [0.0, 8.349, 4.428], [-4.174, 4.174, 4.428], [-4.174, 8.349, 4.428], [-4.174, 12.524, 4.428], [-0.025, 2.097, 5.9], [0.033, 6.253, 5.902], [0.026, 10.431, 5.905], [-4.1, 6.27, 5.916], [-4.241, 10.428, 5.915], [-4.195, 14.615, 5.902], [-2.064, 14.659, 7.297], [-6.338, 10.494, 7.424], [2.083, 6.223, 7.422], [-2.072, 2.129, 7.42], [-2.002, 6.204, 7.428], [-2.103, 10.381, 7.302], [-2.09, 12.521, 8.646], [-6.324, 8.364, 8.837], [-1.998, 8.332, 8.85], [2.105, 8.351, 8.876], [-2.004, 4.16, 8.996], [2.005, 4.188, 8.992], [-4.164, 8.344, 10.209], [-4.266, 4.244, 10.208], [-4.087, 12.459, 10.214], [-4.198, 16.528, 10.381], [0.063, 8.54, 10.381], [0.005, 4.177, 10.719], [-4.761, 6.328, 11.565], [-3.603, 10.368, 11.569], [-0.132, 10.738, 11.998], [-4.077, 14.332, 11.982], [-0.262, 6.81, 12.299], [0.343, 1.513, 12.322], [-6.457, 6.717, 13.517], [-1.922, 9.918, 13.513], [3.401, 7.804, 13.545], [0.766, 8.897, 13.497], [1.257, 3.604, 13.464], [-1.204, 4.719, 13.47], [-3.836, 5.79, 13.744], [-4.506, 10.912, 13.76], [-1.028, 2.067, 14.136], [1.078, 6.271, 14.135], [0.672, 11.609, 14.075], [-4.778, 13.451, 14.128], [-1.57, 7.342, 14.172], [-6.744, 9.319, 14.215], [-2.052, 12.504, 14.252], [-4.173, 8.33, 14.337], [0.02, 4.171, 15.811], [-3.665, 15.626, 15.9], [-0.494, 9.427, 15.846], [2.087, 8.366, 15.887], [-2.531, 5.263, 15.988], [-5.789, 11.452, 16.028], [-5.236, 6.248, 16.038], [-3.106, 10.453, 16.022], [-0.091, 6.767, 16.554], [0.296, 1.528, 16.548], [-3.337, 13.052, 16.439], [-0.586, 11.992, 16.45], [-2.197, 2.605, 16.589], [2.4, 5.731, 16.583], [-2.659, 7.852, 16.588], [-5.377, 8.875, 16.599], [-4.228, 6.014, 18.451], [-2.11, 10.214, 18.463], [-4.793, 11.252, 18.46], [-6.927, 7.051, 18.43], [0.872, 3.901, 18.416], [2.946, 8.102, 18.404], [-1.657, 4.97, 18.416], [0.408, 9.136, 18.373], [0.246, 11.744, 19.019], [-1.838, 7.57, 19.071], [-4.416, 8.639, 19.033], [-2.349, 12.82, 19.013], [-7.03, 9.659, 19.037], [-4.944, 13.837, 19.032], [-1.31, 2.321, 19.07], [0.789, 6.488, 19.065], [-2.922, 5.497, 20.846], [-0.846, 9.681, 20.852], [-3.442, 10.753, 20.838], [-5.528, 6.596, 20.815], [-6.043, 11.811, 20.813], [-8.118, 7.632, 20.79], [-0.331, 4.435, 20.825], [1.781, 8.64, 20.845], [-1.047, 12.306, 21.436], [-3.14, 8.091, 21.478], [-5.622, 9.178, 21.51], [-3.541, 13.341, 21.5], [0.151, 1.848, 21.405], [2.262, 6.072, 21.424], [-2.617, 2.877, 21.377], [-0.466, 7.097, 21.35]]}}, {"contact_face": "(100)", "contact_strains_percent": [5.5, -0.3], "area_angstrom2": 87.1, "formula": "In40Ir36P47Ta36", "electron_barrier_eV": 0.4, "hole_barrier_eV": 0.94, "interface_energy_J_per_m2": 1.05, "rough_electron_barriers_at_the_semiconductors_upper_and_lower_faces_from_the_field_in_its_middle_eV": [0.34, 0.46], "k_mesh": [6, 2, 1], "largest_force_eV_per_angstrom": 0.103, "relaxation_settled": true, "thickest_mixed_layer_angstrom": 0.0, "contact_atoms": 72, "contact_atoms_over_3.6_angstrom_from_the_semiconductors": 48, "structure_from_the_learned_potential": {"lattice_angstrom": [[4.174, 4.174, 0.0], [-12.523, 8.349, 0.0], [-3.622, 4.62, 38.313]], "species": ["Ta", "Ir", "Ta", "Ir", "Ir", "Ir", "Ta", "Ta", "Ta", "Ir", "Ta", "Ir", "Ir", "Ir", "Ir", "Ta", "Ta", "Ir", "Ir", "Ta", "Ta", "Ta", "Ta", "Ir", "P", "P", "P", "P", "P", "P", "In", "In", "In", "In", "In", "P", "P", "P", "P", "P", "In", "In", "In", "In", "In", "P", "P", "P", "P", "P", "In", "In", "In", "In", "In", "P", "P", "P", "P", "P", "In", "In", "In", "In", "In", "P", "P", "P", "P", "P", "In", "In", "In", "In", "In", "P", "P", "P", "P", "P", "In", "In", "In", "In", "In", "P", "P", "P", "P", "P", "In", "In", "In", "In", "In", "P", "P", "P", "P", "P", "In", "In", "In", "In", "In", "P", "P", "P", "P", "P", "P", "Ta", "Ir", "Ta", "Ta", "Ta", "Ta", "Ir", "Ir", "Ta", "Ir", "Ir", "Ir", "Ir", "Ir", "Ta", "Ir", "Ta", "Ir", "Ir", "Ta", "Ta", "Ir", "Ta", "Ta", "Ta", "Ta", "Ta", "Ta", "Ta", "Ta", "Ir", "Ir", "Ir", "Ir", "Ir", "Ir", "Ir", "Ir", "Ir", "Ir", "Ir", "Ir", "Ta", "Ta", "Ta", "Ta", "Ta", "Ta"], "cartesian_positions_angstrom": [[-9.51, 8.735, -15.787], [2.349, 3.255, -15.796], [-2.674, 1.803, -15.764], [-0.473, 3.862, -15.728], [-6.036, 5.247, -15.69], [-7.382, 10.872, -15.736], [0.174, 1.098, -15.729], [-1.307, 6.658, -15.7], [-6.754, 8.062, -15.664], [-8.8, 5.955, -15.657], [-4.056, 7.31, -15.634], [-3.252, 4.552, -15.653], [0.055, 5.671, -13.556], [-11.059, 8.536, -13.54], [-8.286, 7.828, -13.474], [0.876, 3.104, -13.569], [-8.955, 10.613, -13.557], [-5.54, 6.977, -13.364], [-1.302, 0.867, -13.456], [-4.796, 4.382, -13.473], [-1.983, 3.713, -13.422], [-6.174, 9.964, -13.417], [-7.604, 5.016, -13.4], [-2.745, 6.276, -13.339], [-8.395, 12.242, -11.802], [-3.992, 7.457, -11.704], [-0.631, 2.391, -11.742], [-7.974, 9.307, -11.705], [-3.897, 2.866, -11.694], [-8.59, 6.415, -11.621], [-10.501, 10.153, -10.932], [-1.972, 6.113, -10.602], [-6.184, 6.172, -10.556], [-6.308, 10.3, -9.958], [-2.254, 2.114, -9.819], [-2.009, 8.279, -8.992], [-10.504, 8.429, -8.904], [2.018, 3.945, -8.943], [-6.224, 8.11, -8.761], [-2.067, 4.356, -8.729], [-0.083, -0.01, -7.433], [-4.066, 8.323, -7.426], [-8.389, 8.326, -7.392], [0.054, 4.172, -7.317], [-4.231, 4.25, -7.364], [-0.017, 2.053, -5.909], [-8.356, 6.234, -5.928], [-8.348, 10.435, -5.933], [0.014, 6.3, -5.912], [-4.165, 6.293, -5.877], [-6.262, 10.436, -4.428], [-2.087, 6.262, -4.428], [-6.262, 6.262, -4.428], [2.087, 2.087, -4.428], [-2.087, 2.087, -4.428], [-10.436, 8.349, -2.952], [-6.262, 4.174, -2.952], [-6.262, 8.349, -2.952], [2.087, 4.174, -2.952], [-2.087, 4.174, -2.952], [-4.174, 8.349, -1.476], [0.0, 4.174, -1.476], [-4.174, 4.174, -1.476], [-8.349, 8.349, -1.476], [0.0, 0.0, -1.476], [-8.349, 6.262, 0.0], [0.0, 6.262, 0.0], [-4.174, 6.262, 0.0], [-8.349, 10.436, 0.0], [0.0, 2.087, 0.0], [-2.087, 6.262, 1.476], [2.087, 2.087, 1.476], [-2.087, 2.087, 1.476], [-6.262, 6.262, 1.476], [-6.262, 10.436, 1.476], [-6.262, 4.174, 2.952], [2.087, 4.174, 2.952], [-2.087, 4.174, 2.952], [-6.262, 8.349, 2.952], [-10.436, 8.349, 2.952], [0.0, 4.174, 4.428], [-8.349, 8.349, 4.428], [0.0, 0.0, 4.428], [-4.174, 4.174, 4.428], [-4.174, 8.349, 4.428], [-0.009, 6.261, 5.924], [-8.354, 10.42, 5.9], [0.036, 2.091, 5.89], [-4.209, 6.269, 5.923], [-8.319, 6.266, 5.933], [2.102, 2.067, 7.396], [-6.257, 6.268, 7.463], [-6.264, 10.436, 7.354], [-2.048, 2.02, 7.327], [-2.121, 6.357, 7.372], [-2.115, 4.166, 8.697], [-10.601, 8.324, 8.811], [-6.174, 8.394, 8.926], [2.209, 4.158, 8.894], [-2.203, 8.369, 8.996], [-8.414, 8.224, 10.126], [-0.014, 4.229, 10.089], [-4.151, 4.092, 10.206], [-4.286, 8.3, 10.746], [-8.396, 12.426, 10.71], [-9.341, 9.95, 11.811], [0.008, 2.334, 11.804], [0.069, 6.208, 11.772], [-3.347, 5.99, 11.794], [-7.5, 6.393, 11.877], [-10.422, 6.993, 11.925], [-3.788, 4.117, 13.406], [-1.643, 6.338, 13.394], [1.786, 2.917, 13.517], [-5.186, 9.696, 13.596], [-7.956, 10.628, 13.667], [-6.474, 4.909, 13.592], [-0.256, 0.736, 13.647], [-9.928, 8.475, 13.646], [-1.034, 3.56, 13.663], [-4.345, 7.105, 13.562], [-7.129, 7.805, 13.673], [1.16, 5.575, 13.7], [0.269, 2.599, 15.806], [-5.276, 3.929, 15.75], [-3.118, 6.011, 15.759], [-9.484, 10.286, 15.867], [-8.644, 7.511, 15.846], [-3.847, 8.885, 15.782], [-2.515, 3.276, 15.826], [-11.397, 8.23, 15.891], [-5.854, 6.786, 15.814], [-6.655, 9.596, 15.885], [2.523, 4.673, 15.909], [-0.303, 5.402, 15.885], [-7.907, 10.578, 18.111], [-5.09, 9.887, 18.081], [1.808, 2.897, 18.141], [-0.976, 3.608, 18.089], [-3.745, 4.328, 18.056], [-6.487, 5.019, 18.033], [-7.18, 7.791, 18.098], [-4.389, 7.103, 18.042], [-9.958, 8.49, 18.141], [-0.219, 0.84, 18.144], [1.158, 5.681, 18.106], [-1.634, 6.402, 18.062], [-6.358, 10.944, 20.365], [-7.738, 6.103, 20.337], [-9.123, 11.658, 20.38], [0.627, 4.004, 20.362], [-2.161, 4.741, 20.328], [-4.937, 5.454, 20.313], [-8.409, 8.861, 20.382], [-5.627, 8.191, 20.317], [-11.204, 9.534, 20.424], [-1.447, 1.922, 20.374], [-0.043, 6.821, 20.315], [-2.836, 7.51, 20.302]]}, "structure_relaxed_in_r2scan": {"lattice_angstrom": [[4.174, 4.174, 0.0], [-12.523, 8.349, 0.0], [-3.629, 4.575, 38.285]], "species": ["Ta", "Ir", "Ta", "Ir", "Ir", "Ir", "Ta", "Ta", "Ta", "Ir", "Ta", "Ir", "Ir", "Ir", "Ir", "Ta", "Ta", "Ir", "Ir", "Ta", "Ta", "Ta", "Ta", "Ir", "P", "P", "P", "P", "P", "P", "In", "In", "In", "In", "In", "P", "P", "P", "P", "P", "In", "In", "In", "In", "In", "P", "P", "P", "P", "P", "In", "In", "In", "In", "In", "P", "P", "P", "P", "P", "In", "In", "In", "In", "In", "P", "P", "P", "P", "P", "In", "In", "In", "In", "In", "P", "P", "P", "P", "P", "In", "In", "In", "In", "In", "P", "P", "P", "P", "P", "In", "In", "In", "In", "In", "P", "P", "P", "P", "P", "In", "In", "In", "In", "In", "P", "P", "P", "P", "P", "P", "Ta", "Ir", "Ta", "Ta", "Ta", "Ta", "Ir", "Ir", "Ta", "Ir", "Ir", "Ir", "Ir", "Ir", "Ta", "Ir", "Ta", "Ir", "Ir", "Ta", "Ta", "Ir", "Ta", "Ta", "Ta", "Ta", "Ta", "Ta", "Ta", "Ta", "Ir", "Ir", "Ir", "Ir", "Ir", "Ir", "Ir", "Ir", "Ir", "Ir", "Ir", "Ir", "Ta", "Ta", "Ta", "Ta", "Ta", "Ta"], "cartesian_positions_angstrom": [[-9.427, 8.696, -15.797], [2.375, 3.331, -15.759], [-2.757, 1.805, -15.734], [-0.45, 3.868, -15.703], [-6.042, 5.279, -15.686], [-7.387, 10.905, -15.691], [0.138, 1.06, -15.758], [-1.351, 6.698, -15.683], [-6.67, 8.063, -15.721], [-8.806, 5.978, -15.656], [-4.045, 7.319, -15.604], [-3.235, 4.57, -15.633], [0.026, 5.689, -13.522], [-11.038, 8.708, -13.606], [-8.261, 7.859, -13.527], [0.84, 3.146, -13.514], [-8.969, 10.644, -13.534], [-5.548, 7.031, -13.37], [-1.32, 0.879, -13.448], [-4.782, 4.436, -13.462], [-1.983, 3.738, -13.402], [-6.143, 9.941, -13.404], [-7.597, 5.023, -13.388], [-2.735, 6.305, -13.333], [-8.304, 12.288, -11.855], [-3.994, 7.488, -11.682], [-0.668, 2.411, -11.705], [-7.97, 9.301, -11.712], [-3.861, 2.951, -11.703], [-8.621, 6.452, -11.646], [-10.549, 10.205, -10.881], [-1.978, 6.078, -10.634], [-6.152, 6.125, -10.636], [-6.295, 10.298, -9.95], [-2.281, 2.091, -9.798], [-2.01, 8.258, -9.007], [-10.49, 8.425, -8.895], [2.011, 3.921, -8.943], [-6.219, 8.081, -8.793], [-2.073, 4.337, -8.713], [-0.073, -0.022, -7.434], [-4.069, 8.31, -7.44], [-8.364, 8.314, -7.393], [0.045, 4.151, -7.312], [-4.242, 4.239, -7.365], [-0.017, 2.039, -5.9], [-8.356, 6.22, -5.923], [-8.348, 10.424, -5.926], [0.016, 6.288, -5.906], [-4.169, 6.287, -5.873], [-6.262, 10.436, -4.428], [-2.087, 6.262, -4.428], [-6.262, 6.262, -4.428], [2.087, 2.087, -4.428], [-2.087, 2.087, -4.428], [-10.436, 8.349, -2.952], [-6.262, 4.174, -2.952], [-6.262, 8.349, -2.952], [2.087, 4.174, -2.952], [-2.087, 4.174, -2.952], [-4.174, 8.349, -1.476], [0.0, 4.174, -1.476], [-4.174, 4.174, -1.476], [-8.349, 8.349, -1.476], [0.0, 0.0, -1.476], [-8.349, 6.262, 0.0], [0.0, 6.262, 0.0], [-4.174, 6.262, 0.0], [-8.349, 10.436, 0.0], [0.0, 2.087, 0.0], [-2.087, 6.262, 1.476], [2.087, 2.087, 1.476], [-2.087, 2.087, 1.476], [-6.262, 6.262, 1.476], [-6.262, 10.436, 1.476], [-6.262, 4.174, 2.952], [2.087, 4.174, 2.952], [-2.087, 4.174, 2.952], [-6.262, 8.349, 2.952], [-10.436, 8.349, 2.952], [0.0, 4.174, 4.428], [-8.349, 8.349, 4.428], [0.0, 0.0, 4.428], [-4.174, 4.174, 4.428], [-4.174, 8.349, 4.428], [-0.015, 6.261, 5.916], [-8.375, 10.418, 5.898], [0.027, 2.094, 5.879], [-4.22, 6.266, 5.92], [-8.34, 6.268, 5.931], [2.077, 2.073, 7.407], [-6.276, 6.265, 7.471], [-6.288, 10.431, 7.362], [-2.052, 2.014, 7.325], [-2.129, 6.361, 7.374], [-2.12, 4.164, 8.688], [-10.655, 8.324, 8.823], [-6.199, 8.388, 8.943], [2.215, 4.168, 8.91], [-2.25, 8.363, 9.005], [-8.457, 8.223, 10.103], [-0.023, 4.265, 10.07], [-4.178, 4.109, 10.169], [-4.326, 8.268, 10.802], [-8.389, 12.438, 10.768], [-9.306, 9.942, 11.826], [0.07, 2.374, 11.813], [0.102, 6.239, 11.774], [-3.333, 5.955, 11.786], [-7.452, 6.448, 11.886], [-10.301, 6.865, 11.872], [-3.787, 4.103, 13.434], [-1.646, 6.387, 13.353], [1.841, 2.949, 13.514], [-5.157, 9.695, 13.639], [-7.922, 10.699, 13.646], [-6.509, 4.931, 13.581], [-0.281, 0.75, 13.616], [-9.89, 8.434, 13.638], [-0.909, 3.651, 13.634], [-4.319, 7.111, 13.552], [-7.1, 7.846, 13.676], [1.18, 5.62, 13.707], [0.276, 2.57, 15.787], [-5.27, 3.936, 15.732], [-3.11, 6.034, 15.748], [-9.446, 10.3, 15.85], [-8.567, 7.511, 15.861], [-3.825, 8.872, 15.804], [-2.48, 3.31, 15.787], [-11.326, 8.262, 15.848], [-5.827, 6.795, 15.828], [-6.642, 9.605, 15.892], [2.537, 4.723, 15.884], [-0.314, 5.461, 15.868], [-7.925, 10.536, 18.082], [-5.076, 9.85, 18.05], [1.759, 2.856, 18.08], [-1.003, 3.607, 18.048], [-3.753, 4.291, 18.028], [-6.457, 5.031, 18.008], [-7.163, 7.812, 18.128], [-4.362, 7.102, 18.062], [-9.94, 8.477, 18.14], [-0.211, 0.798, 18.107], [1.172, 5.646, 18.072], [-1.622, 6.401, 18.075], [-6.361, 10.903, 20.328], [-7.743, 6.081, 20.314], [-9.128, 11.62, 20.321], [0.62, 3.974, 20.314], [-2.169, 4.745, 20.327], [-4.942, 5.451, 20.286], [-8.404, 8.842, 20.425], [-5.596, 8.176, 20.345], [-11.23, 9.505, 20.422], [-1.458, 1.951, 20.341], [-0.029, 6.826, 20.327], [-2.798, 7.54, 20.304]]}}], "notes_on_the_results": {"notes": ["in cells 1, 2 and 3 the two interfaces together are rich in the semiconductor's anions, as the search could choose among a face's endings and add atoms; a real contact with fewer to draw on could have another barrier", "the relaxation of cell 2 stopped before it had settled, so those values aren't a fully relaxed interface's", "at electron barriers under 0.09 eV the Fermi level is inside r²SCAN's own conduction band, whose electrons may hold the barrier up", "in 1 of its 3 cells the two crystals have mixed, so the interface isn't abrupt: the barrier there is that of the mixed layer found, and not of the contact's own crystal and face, and the interface energy includes the heat of that reaction, as far as this thin cell and short search let it go", "the search could add or remove atoms at the chemical potentials given, as if from a reservoir, and the interface energy includes what that gained; had the two crystals been their only source, with pure elements left over, the same cells would give 1.13 J/m², or less if those elements reacted in turn", "in cell 2 the thin contact has sheared, changed its structure or lost its order, as most atoms in its middle have left its crystal's sites, and the interface energy includes what that gained"]}, "run_times": ["structure search with the learned potential PET-MAD, 3 runs (157 to 197 atoms): 914 to 1,221 s each on 16 vCPUs (AMD EPYC).", "r²SCAN relaxation in our DFT code, 2 runs (157 to 159 atoms): 261 to 425 s each on 16 vCPUs (AMD EPYC).", "r²SCAN single point in our DFT code (157 atoms): 4,321 s on 16 vCPUs (Intel Xeon).", "r²SCAN relaxation in our DFT code (197 atoms): 1,255 s on 60 vCPUs (AMD EPYC).", "r²SCAN single point in our DFT code (197 atoms): 127 s on 60 vCPUs (AMD EPYC).", "r²SCAN single point in our DFT code (159 atoms): 294 s on 16 vCPUs (AMD EPYC)."]}